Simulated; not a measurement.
{"material": "amorphous La₂O₃", "defect": "Ba in place of La", "method": "These results are calculated by density functional theory, in the hybrid HSE06 unless a key names another functional. The film is modelled by 6 periodic cells, with no surface, which were chosen from 9 for a low energy and a wide gap. First the learned potential PET-MAD-S 1.6 quenched them from the melt at about 400 K/ps, with springs to keep hot anions from pairing. r²SCAN then aged each by keeping whichever of over 100 local disturbances lowered it, and r²SCAN+rVV10 relaxed it to zero stress. Plain r²SCAN then relaxed its atoms once more. Each site is a random La atom of a cell. The film only relaxes about the defect, and isn't melted or annealed with it, so an impurity that was there during growth may be bonded otherwise. Our plane-wave PAW DFT code relaxed each charge at fixed volume and spin, first in r²SCAN (500 eV) from distorted starts and from the neighbouring charges' structures, and then in HSE06 (450 eV) from the best of those, at Γ. Spin–orbit coupling and zero-point motion are left out. Charged cells have Kumagai and Oba's correction, and vertical levels that of Gake et al., both in our own code, with the film's dielectric constants from perturbation theory in r²SCAN, at Γ in one to three of its cells.", "known_error": "In our tests, mostly on vacancies, H and main-group guests in oxides and nitrides, a site's thermodynamic level in HSE06 moved by 0.05 eV in VASP at the same structures (root mean square), by 0.2 in a cell four times as large, and by 0.2 with 60% more starts, which moved a mean of six sites by 0.1. Most hardly moved, and a few by 1 eV or more. Those starts moved HSE06's vertical levels by 0.4 eV, and formation energies in both HSE06 and r²SCAN by 0.2, apart from two sites in Si₃N₄. Where we compared them, HSE06's gaps of such cells lay from about 1.5 eV under measured ones (SiO₂ and AlN) to about 1 over (Nb₂O₅), so whether a level near an edge is in a real film's gap isn't settled.", "check_against_measurements": "In HSE06, eleven vertical levels in amorphous oxides were 0.9 eV from measured absorption, photoemission and detrapping energies (root mean square), which misses our bar of 0.6, though an absorption also has the attraction that these leave out. The error in a change was 1.2 eV, against 2.1 for predicting none. HSE06's thermodynamic levels in two silicate glasses failed against redox potentials in melts: under 80% of pairs were in order, and changes were worse than predicting none. A melt compensates each charge and these cells don't, and the errors follow the defect's charge, by about 1 eV for each unit.", "definitions": "A level is the Fermi level at which two relaxed charges are equal in energy, whatever barrier lies between them. A vertical level keeps the atoms of its first charge, and has no attraction between electron and hole. Each method's edges are its own highest filled and lowest empty levels of the same cell with nothing added. They can be tail states, and they and the film's own traps can lie on the miscoordinated atoms that a fast quench leaves. U is the level at which a charge gains an electron less that at which it loses one. It is given only at sites where every carrier is on or beside the defect, and the spin on the Ba changes in both steps with no bond between anions made or broken, so its mean needn't be the difference of the mean levels. A carrier counts as spread if under about half of it lies in a sphere of 15 atoms' volume. So small a cell can't hold a shallow, hydrogen-like state. A state with no unpaired electron is spin-restricted. Each method has its own state of each charge, which is the lowest that it found, except that one with a spread carrier has to be 0.7 eV lower to count, and one with a carrier trapped elsewhere 0.5 eV. Charges that weren't tried can be lower, as the film itself can trap further carriers. A bond is any contact within 0.45 Å of the covalent radii's sum that no third atom bridges at over 80°. Formation energies have the Fermi level at the method's own valence edge, and exchange atoms with bcc Ba and double hcp La. They leave out what the glass itself gained, where undoing the defect shows a gain. If the Ba held all the change, its formal valence would be the charge plus 3. An atom's spin or share is that in its Voronoi cell.", "charges_tried": ["0", "−1"], "site": "6 of 6", "place_angstrom": [10.83, 2.67, 1.48], "bonds_of_the_La_that_was_there_in_r2scan": "O at 2.34, O at 2.38, O at 2.42, O at 2.52, O at 2.63, O at 2.64, O at 2.70 Å", "the_host_cells_atoms_by_number_of_bonds_in_r2scan": {"La": {"5": 3, "6": 23, "7": 14, "8": 2}, "O": {"3": 3, "4": 44, "5": 16}}, "structure_before_relaxing_made_from_the_r2scan_host": {"lattice_angstrom": [[11.763, 0.133, 0.508], [0.148, 12.619, -0.641], [0.507, -0.644, 12.442]], "positions_angstrom": {"La1": [4.9, 6.65, 0.11], "La2": [3.25, 6.05, 3.95], "La3": [11.26, 0.66, 9.32], "La4": [10.27, 8.8, 2.62], "La5": [2.39, 3.33, 6.77], "La6": [8.41, 4.09, 10.87], "La7": [2.24, -0.14, 11.68], "La8": [8.56, 5.63, 2.0], "La9": [11.44, 1.19, 5.77], "La10": [11.15, 10.33, 11.17], "La11": [7.39, 9.09, 0.15], "La12": [10.57, 4.49, 8.13], "La13": [5.77, 4.69, 7.75], "La14": [5.37, 11.52, 13.13], "La15": [9.02, 0.75, 11.76], "La16": [5.88, 3.0, 1.33], "La17": [8.22, 11.24, 5.18], "La18": [4.63, 0.29, 8.05], "La19": [3.09, 0.0, 4.68], "La20": [10.42, 10.08, 7.62], "La21": [5.29, 2.91, 4.64], "La22": [7.67, 7.21, 9.2], "La23": [2.41, 2.78, 2.23], "La24": [2.46, 9.59, 0.31], "La25": [1.73, 9.49, 4.25], "La26": [8.2, 12.56, 1.99], "La27": [4.46, 2.84, 10.71], "La28": [0.79, 7.15, 7.1], "La29": [11.17, 6.83, 11.3], "La30": [8.42, 7.64, 5.76], "La31": [1.03, 3.37, 10.28], "La32": [7.15, 10.84, 9.11], "La33": [8.69, 2.94, 4.54], "La34": [11.38, 5.59, 4.7], "La35": [5.13, 8.79, 6.54], "La36": [3.19, 6.36, 9.71], "La37": [1.31, 6.09, 0.81], "La38": [11.7, 11.97, 2.15], "La39": [7.97, 1.79, 7.76], "La40": [2.54, 10.24, 7.99], "La41": [5.28, 9.07, 2.79], "O42": [1.47, 4.91, 2.9], "O43": [10.33, 1.34, 3.71], "O44": [7.55, 0.8, 4.77], "O45": [3.27, 7.17, 1.8], "O46": [4.41, 1.22, 3.04], "O47": [1.11, 7.24, 4.57], "O48": [9.79, 9.48, 5.41], "O49": [9.73, 9.42, 0.28], "O50": [0.74, 4.85, 6.16], "O51": [6.69, 0.79, 0.65], "O52": [1.86, 7.25, 11.5], "O53": [3.02, 7.94, 7.86], "O54": [6.02, 2.31, 9.01], "O55": [9.95, 2.95, 6.5], "O56": [3.56, 10.74, 2.41], "O57": [0.97, 1.09, 1.41], "O58": [6.95, 3.37, 6.25], "O59": [11.13, 8.57, 9.47], "O60": [6.77, 7.31, 1.73], "O61": [8.06, 9.31, 7.71], "O62": [3.36, 11.28, 6.01], "O63": [6.32, 3.8, 12.03], "O64": [1.75, 2.03, 4.67], "O65": [10.68, 6.77, 1.2], "O66": [4.11, 1.57, 6.24], "O67": [8.5, 3.43, 0.53], "O68": [10.13, 4.22, 3.13], "O69": [8.18, 4.81, 8.68], "O70": [12.67, 11.51, 9.62], "O71": [6.72, 9.39, 4.86], "O72": [3.74, 2.07, 0.28], "O73": [3.93, 10.87, 11.56], "O74": [0.88, 9.51, 6.49], "O75": [3.46, 4.86, 11.63], "O76": [0.66, 9.4, 2.09], "O77": [10.22, 12.44, 6.68], "O78": [3.91, 8.33, 4.59], "O79": [7.13, 3.88, 3.13], "O80": [4.99, 10.53, 8.24], "O81": [4.28, 4.15, 2.76], "O82": [9.38, 6.87, 3.82], "O83": [7.45, 9.13, 10.51], "O84": [1.0, 11.84, 3.81], "O85": [10.2, 6.61, 6.96], "O86": [9.74, 0.25, 0.97], "O87": [6.65, 10.83, 1.75], "O88": [8.63, 6.46, 11.32], "O89": [9.62, 11.54, 9.63], "O90": [4.85, 8.98, 0.29], "O91": [0.86, 3.81, 0.19], "O92": [3.5, 4.12, 8.79], "O93": [6.42, 6.92, 7.04], "O94": [0.72, 11.12, -0.45], "O95": [9.54, 11.03, 2.99], "O96": [9.22, 2.01, 9.71], "O97": [11.63, 1.48, 11.48], "O98": [3.16, 1.04, 9.76], "O99": [0.98, 5.73, 9.03], "O100": [10.74, 4.51, 10.67], "O101": [6.94, -0.33, 7.74], "O102": [5.66, 6.17, 9.94], "O103": [4.16, 4.63, 5.79], "O104": [12.28, 2.61, 8.56], "Ba105": [10.83, 2.67, 1.48]}}, "gap_in_hse06_ev": 4.62, "gap_in_r2scan_ev": 3.64, "levels": [{"charges": "0/−1", "above_valence_edge_in_hse06_ev": 0.89, "below_conduction_edge_in_hse06_ev": 3.73, "above_valence_edge_in_r2scan_ev": 0.23, "notes_on_hse06": ["Here the spin changes on the atoms beside the Ba, and hardly on the Ba itself."]}], "vertical_levels": [{"from_charge": "0", "to_charge": "−1", "above_valence_edge_in_hse06_ev": 2.62, "below_conduction_edge_in_hse06_ev": 2.0}], "states_in_hse06": [{"charge": "0", "unpaired_electrons": 1, "carriers": "on or beside the defect", "lowest_of_the_charges_tried_at_fermi_levels": "below 0.89 eV", "formation_energy_in_r2scan_ev": 3.95, "bonds_of_the_added_Ba": "O at 2.54, O at 2.60, O at 2.68, O at 2.69, O at 2.80, O at 2.84, O at 2.95 Å", "atoms_with_most_spin": [{"atom": "O91", "spin": 0.58, "from_the_added_atom_angstrom": 2.7, "bonds": "La at 2.45, La at 2.50, Ba at 2.69, La at 2.74 Å"}, {"atom": "O75", "spin": 0.4, "from_the_added_atom_angstrom": 4.9, "bonds": "La at 2.38, La at 2.47, La at 2.55, La at 2.63, La at 2.96 Å"}], "other_minima": [{"uncorrected_energy_over_this_in_hse06_ev": 0.51, "unpaired_electrons": 1}, {"uncorrected_energy_over_this_in_hse06_ev": 0.6, "unpaired_electrons": 1}], "unpaired_electrons_tried_in_either_method": [1], "starts": {"HSE06": 3, "r²SCAN": 9}, "largest_force_ev_per_angstrom": 0.025, "relaxed_positions_of_atoms_that_moved_over_0.15_angstrom": {"La15": [9.12, 0.79, 11.87], "La31": [1.06, 3.45, 10.12], "O52": [2.01, 7.26, 11.53], "O57": [1.13, 1.06, 1.44], "O67": [8.37, 3.55, 0.52], "O68": [9.99, 4.33, 3.39], "O72": [3.88, 2.03, 0.31], "O75": [3.27, 4.72, 11.62], "O82": [9.39, 7.04, 3.78], "O91": [1.34, 3.86, -0.01], "O97": [11.77, 1.56, 11.42], "O98": [3.29, 0.9, 9.78], "Ba105": [10.92, 2.84, 1.56]}}, {"charge": "−1", "unpaired_electrons": 0, "lowest_of_the_charges_tried_at_fermi_levels": "above 0.89 eV", "formation_energy_in_r2scan_ev": 4.18, "correction_included_in_hse06_ev": 0.06, "bonds_of_the_added_Ba": "O at 2.55, O at 2.56, O at 2.65, O at 2.71, O at 2.81, O at 2.84, O at 2.96 Å", "unpaired_electrons_tried_in_either_method": [0], "starts": {"HSE06": 1, "r²SCAN": 7}, "largest_force_ev_per_angstrom": 0.023, "relaxed_positions_of_atoms_that_moved_over_0.15_angstrom": {"La15": [9.13, 0.77, 11.88], "O43": [10.35, 1.26, 3.86], "O55": [9.87, 2.85, 6.59], "O57": [1.16, 0.99, 1.49], "O67": [8.36, 3.53, 0.52], "O68": [9.99, 4.32, 3.41], "O75": [3.58, 4.97, 11.59], "O82": [9.43, 7.02, 3.77], "O91": [1.19, 3.77, 0.0], "Ba105": [10.9, 2.8, 1.58]}}]}